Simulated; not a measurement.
{"formula": "Cr2P5O16", "space_group": "P2/c", "property": "refractive index and optical absorption", "method": {"name": "r²SCAN+U by independent particles, moved to HSE06's gap, without excitons, local fields, phonons or spin–orbit coupling", "program": "dft", "known_error": "We have no test on magnets, and in our tests on 54 other crystals with direct gaps over 1.2 eV, it missed the refractive index measured below the gap by 3% on average."}, "notes": ["HSE06 can hold up moments and open a false gap in a compound that is really a metal, as many with one d electron or a mixed valence are.", "The onsets share the error of HSE06's gap. In our tests on 44 magnetic insulators of 3d metals, HSE06 missed the measured gap, mostly an edge of absorption, by 0.7 eV on average, and was usually too wide.", "Coordinates of k are in the reciprocal axes of the conventional cell.", "The remaining notes are on the crystal's structure and ground state.", "In our tests on oxides, the gap in r²SCAN with a U missed measured ones by 0.5 eV on average, and was about as often too wide as too narrow.", "r²SCAN+U can choose the wrong magnetic order, or give one to a crystal that really has none."], "caution": "Some of these results are doubtful; see the notes after them.", "structure": {"cell": {"a": 4.975, "b": 6.661, "c": 18.643, "beta": 90.76}, "sites": [["Cr", "4g", 0.2454, 0.1815, 0.4072], ["P", "2e", 0, 0.261, 0.25], ["P", "4g", 0.2444, 0.1248, 0.5764], ["P", "4g", 0.2643, 0.4605, 0.1309], ["O", "4g", 0.0454, 0.0502, 0.9294], ["O", "4g", 0.0671, 0.3585, 0.0821], ["O", "4g", 0.1482, 0.1427, 0.3056], ["O", "4g", 0.2046, 0.4107, 0.213], ["O", "4g", 0.2229, 0.3061, 0.633], ["O", "4g", 0.336, 0.2152, 0.5063], ["O", "4g", 0.4342, 0.0227, 0.111], ["O", "4g", 0.4429, 0.4216, 0.3816]], "relaxed_in": "r²SCAN+U (U = 1 eV on Cr)", "starting_structure": "a calculated one from the Materials Project"}, "values": {"refractive_index_at_long_wavelengths": 2.37, "electronic_permittivity": 5.63, "refractive_index_at_589_nm": 1.58, "refractive_index_at_589_nm_by_polarisation": {"at 29° from c": 1.31, "along b": 1.59, "at 30° from a": 1.8}, "birefringence_at_long_wavelengths": 1.086, "birefringence_at_589_nm": 0.489, "abbe_number": null, "onset_of_direct_absorption_at_1_per_μm_eV": 0.64, "onset_above_band_gap_eV": 0.0, "onset_of_direct_absorption_at_10_per_μm_eV": 0.75, "direct_absorption_at_589_nm_per_μm": 2.8, "efficiency_of_an_ideal_solar_cell_0.5_μm_thick_by_direct_absorption_percent": 15.4}, "ground_state": {"method": "r²SCAN+U", "program": "dft", "energy_above_hull_meV_per_atom": 9, "magnetic_order": "ferromagnetic", "kind_of_order_is_decided_in_this_method": false}, "notes_on_the_results": {"notes": ["Every transition is moved up by 0.43 eV, which makes the least direct gap 0.64 eV, as in HSE06. That is also its band gap.", "The transition across r²SCAN+U's least direct gap, at the zone-boundary point k = (0.5, 0, 0), is weak: its Kane energy 2|p|²/m is 0.02 eV, as a mean over polarisations. Several states lie at each end, and the Kane energy is summed over those at one end. No transition at that point up to 3.0 eV higher has a mean Kane energy of 1 eV.", "Some polarisation reaches 1 per μm at 0.64 eV, and at 0.75 eV all of them do, a spread of 0.10 eV. The first polarisation lies at 39° from c and the last at 32° from a, 82° apart.", "Up to 8 eV, the mean ε₂, smoothed by 0.1 eV, has peaks of 10 at 0.8 eV, 0.89 at 1.9 eV, 0.30 at 4.3 eV and 2.0 at 6.4 eV.", "Light of 589 nm lies above the direct gap, so the index there is the real part of a complex one, which we haven't tested and which can change fast with the wavelength. The mean index doesn't rise from 656 nm to 486, where it is 1.59 and 1.58, so it has no Abbe number.", "Sunlight (AM1.5G) offers 61.1 mA/cm² above the band gap of 0.64 eV, of which a film 500 nm thick on a mirror, with no reflection at its front, absorbs 46.6. With only the radiative loss of a perfect absorber with that gap, a film's efficiency would be 15.4%. That is as uncertain as the absorption near the edge.", "The shift exceeds the gap that it corrects, so the strength of the absorption near the edge is uncertain. Where that absorption is strong, the index is uncertain too, even at long wavelengths. In a magnet one shift for all transitions is crude, and those within an ion's own shell, which colour many such crystals, are missing.", "The remaining notes are on the crystal's structure and ground state.", "The magnetic order is undecided, since the lowest states are too close to rank with confidence."]}, "run_times": {"this_property": ["HSE06 single point with band energies, 3 runs (46 atoms, 18 k-points, spin-polarised): from 74 s (bands at 5 k-points) to 99 s (bands at 8 k-points) on 32 vCPUs (AMD EPYC), summing to 4.3 min.", "PBEsol+U single point, 2 runs (46 atoms, 9 k-points, spin-polarised): 18 to 19 s each on 4 vCPUs (AMD EPYC).", "PBEsol+U search for the lowest filling of the orbitals (46 atoms, 9 k-points, spin-polarised, light settings): 7.2 min on 4 vCPUs (AMD EPYC).", "r²SCAN+U single point with independent-particle optics (46 atoms, 60 k-points, 15-point k-mesh for the optics, 308 bands, k·p interpolation between the k-points, spin-polarised): 89 s on 16 vCPUs (AMD EPYC).", "r²SCAN+U single point with independent-particle optics (46 atoms, 60 k-points, 1 k-point for the optics, 73 empty bands, spin-polarised): 1.8 min on 16 vCPUs (AMD EPYC).", "Together these used 3.7 vCPU-hours."]}}